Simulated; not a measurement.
{"material": "amorphous Ho₀.₆Ta₀.₄O₁.₉ on GaN", "family": "amorphous insulators on GaN and silicon carbide", "design": {"channel": "GaN", "host": "Ho", "guest": "Ta", "share": 0.4, "nitrogen": 0}, "what": "band alignment of amorphous Ho₀.₆Ta₀.₄O₁.₉ on GaN(0001)", "method": "The line-up is the mean of 10 stacks in r²SCAN, and the insulator's edges are the median of 6 vibrating cells in dielectric-dependent PBE0. All were quenched with the learned potential PET-MAD. The channel's edges are HSE06's, with spin–orbit coupling. The code is our DFT code, but for the channel's lattice and spin–orbit shift and the permittivity, which are VASP's. The interfaces are abrupt, with no interlayer. A stack has a gap if r²SCAN gives it over 0.3 eV at its one k-point. The others are averaged in, and the barriers are unsound if they are the majority. The optical permittivity is from r²SCAN in VASP.", "check_against_measurements": {"summary": "Barriers for holes were compared with 18 photoemission values from three groups, mostly of simple oxides on GaN. A change of insulator within one group's values was 0.63 eV off, against 1.03 eV for predicting no change, but among the metal oxides alone it was hardly better than predicting no change. Barriers for electrons failed the same check (1.6 eV off, no better than no change), and oxynitrides, the interface's own dipole and the other properties are unchecked.", "properties": {"barrier for holes": {"bar": "missed, with an error in a change of 0.63 eV, where 0.5 was allowed and predicting no change gives 1.03", "least_change_taken_as_resolved": "0.65 eV"}}, "failed": {"barrier for electrons": "an error in a change of 1.63 eV, against a bar of 0.50 and 1.60 for predicting no change"}}, "known_limit": "Against 12 measured cases on GaN and SiC, ten of this method's conduction edges were within about 0.8 eV, as often high as low. MgO's was about 3 eV too low, and that of an oxide of Al and Ti 1.5 eV too high. So a change in the barrier for electrons between insulators was no better than predicting none. Where our DFT code holds a lanthanide's 4f shell in the core, it uses pslibrary's PAW files with an added f projector. That projector was set by agreement with VASP, so a repeat in VASP isn't wholly independent.", "caveats": ["The learned potential treated Ho as Y. DFT has Ho with its 4f shell in the core, so the edges leave out any 4f levels.", "By our own rule, a cell is partly crystallised if its cations' strongest Bragg peak is over half a perfect crystal's. Glassy ones have 0.15 to 0.4 of it, and some lie between.", "The hybrid's gaps of these glasses can miss those of real films by about 2 eV either way. Silica's is 9.9 eV against a measured 8.9 (Afanas'ev and Stesmans, 2000), and MgO's barriers on GaN are 2.3 eV for holes and 0.1 for electrons, against a measured 1.2 and 2.8 (Supardan and colleagues, 2019)."], "percent_of_stacks_with_a_gap": 100.0, "channel_gap_ev": 3.154, "values": {"electron_barrier_ev": 1.592, "hole_barrier_ev": 1.215, "insulator_gap_ev": 5.962, "density_g_cm3": 8.326, "optical_permittivity": 3.987}, "standard_errors_of_sampling": {"electron_barrier_ev": 0.122, "hole_barrier_ev": 0.118, "insulator_gap_ev": 0.086, "density_g_cm3": 0.074, "optical_permittivity": 0.023}, "partly_crystallised_but_counted_with_the_rest": {"stacks": "0 of 10", "cells_of_the_glass": "0 of 6"}, "definitions": "The barrier for holes is the channel's valence edge less the insulator's, and that for electrons is the insulator's conduction edge less the channel's. By our own rule, the glass's valence edge passes over one filled level for every 20 anions, which in oxides usually puts it 0.2 to 0.7 eV under the highest, and with nitrogen can put it further. Its conduction edge passes over up to as many empty levels that are spread over fewer than ten atoms.", "run_times": ["r²SCAN and HSE06 on the channel's crystal in our DFT code (4 atoms): 11 s on 16 vCPUs (Intel Xeon).", "melt, quench and vibrations of the glass with PET-MAD, 6 runs (99 atoms): 1,888 to 2,299 s each on 4 vCPUs (AMD EPYC).", "r²SCAN relaxation of the glass in our DFT code, 6 runs (99 atoms): 182 to 586 s each on 16 vCPUs (Intel Xeon).", "levels of the glass in our DFT code, once with HSE06 and twice with dielectric-dependent PBE0, 6 runs (99 atoms): 315 to 493 s each on 16 vCPUs (Intel Xeon).", "melt and quench of the insulator on the channel with PET-MAD, 10 runs (281 atoms): 806 to 1,570 s each on 16 vCPUs (AMD EPYC, Intel Xeon).", "r²SCAN relaxation of the stack in our DFT code, 10 runs (371 atoms): 533 to 1,137 s each on 16 vCPUs (Intel Xeon)."]}